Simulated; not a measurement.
{"material": "amorphous SiO₂/largely crystalline HfO₂ with an oxide layer of 50% Po and 50% Th", "family": "dipole layers between amorphous silica and largely crystalline hafnia", "design": {"dopant": "Th", "codopant": "Po", "share": 50}, "added_cations_1e14_per_cm2": {"Po": 3.63, "Th": 3.63}, "method": "Learned potentials made this structure. NEP89 quenched the two films, and PET-MAD relaxed them, and then, with every mass set to 25 u, melted the middle of the stack at 5000 K, held it at 3200 K for 4.5 ps, cooled it to 1400 K in 9 ps and then to 100 K, and relaxed it. r²SCAN at 500 eV (PAW, Γ point, dipole correction) then relaxed it for up to 12 steps, towards 0.12 eV/Å. Atoms tagged 0 stayed where the potentials put them, and those tagged 2 moved as one body. The undoped stacks' and crystalline oxides' values were calculated beforehand in the DFT code, with the same PAW files. A threshold shift is the vacuum step of a blank, which is the same stack with a layer of HfO₂, less this stack's.", "check_against_measurements": "This method missed its check: for six elements, differences between mean shifts were 0.32 V off, where 0.25 was allowed and predicting no change gives 0.44. That supports a large change's direction, and not its size. The other quantities are unchecked. No measured shift was compared for Po. No measured shift was compared for Th.", "limits": "There is no silicon channel, gate metal or fixed charge, and the layer was put at the interface by hand. The potentials have no explicit long-range electrostatics. PET-MAD's energies favour large dipoles more than r²SCAN's do, so it probably exaggerates differences between layers. The slab's free faces can set its gap. The melt's height is fixed by an assumed volume for each oxide, which the added thickness mostly repeats.", "note": "This is one small glass. Its step scatters from glass to glass by 0.6 to 1.2 V, depending on the layer, so only the mean of many is a prediction. A state's shares are as the DFT code divides it among the atoms, and another division would give other shares.", "zero_of_the_shifts": "The blank only adds HfO₂ to HfO₂, which should shift nothing, yet its vacuum step lies 0.26 ± 0.05 V from that of the stack with no layer, for an unknown cause. So the zero of these shifts is unsure by about that much, and those from the blank were mostly more negative than the measured ones.", "threshold_shift_of_all_cells_V": {"mean": -0.834, "standard_error": 0.07, "cells": 127, "mean_from_the_stack_with_no_layer": -0.569}, "r2SCAN": {"vacuum_step_hafnia_less_silica_eV": -0.649, "slab_gap_eV": 3.013, "highest_filled_state_shares": {"O": 0.95, "Si": 0.0, "Hf": 0.04, "Th": 0.01, "Po": 0.0}, "lowest_empty_state_shares": {"O": 0.47, "Si": 0.06, "Hf": 0.0, "Th": 0.0, "Po": 0.47}, "threshold_shift_V": -0.995, "largest_force_left_eV_per_angstrom": 0.118, "dopants": {"Po": {"effective_coordination_number": 3.85, "oxygen_bond_angstrom": 2.096, "share_of_its_oxygens_on_Si": 0.47, "share_of_its_oxygens_on_Hf": 0.53}, "Th": {"effective_coordination_number": 6.1, "oxygen_bond_angstrom": 2.38, "share_of_its_oxygens_on_Si": 0.14, "share_of_its_oxygens_on_Hf": 0.89}}, "Si_O_Si_bridges": 40, "oxygens_on_one_Si": 16, "O_O_bonds": 0}, "structure_from_the_learned_potentials": {"cell_angstrom": [10.5, 10.5, 30.0], "elements": "O O O O O O Si Si Si O O O Si O Si Si Si Si O O O O O Si O O O Si O O Si O O O Si O O O Si O O Si O O O O O Si Si O Si O O O O O Si O O Si O Si O Si Si Si O O Si O O O O Hf Hf O Hf Hf O O Hf O O O Hf O O O O O O O Hf O Hf O O O O O Hf Hf O O O Hf Hf Hf O Hf O Hf O O O Hf O Hf O O O O O Hf O O O O O Hf O O Hf O Hf O O O Hf O O Hf Hf O O Th O O O O Th O O O O Po O Po O Po Po O Th O O O Th O", "tags": "110011000000110100011000011101011011011011000001000010111000010101010111122221121222212121222121212221222112111121121212212111122212111111112212111111111111111111111111", "positions_angstrom": [[10.454, 3.606, 10.29], [2.468, 4.564, 10.138], [2.245, 6.961, 6.125], [9.739, 0.756, 5.338], [9.525, 10.285, 12.211], [6.33, 3.068, 12.766], [4.377, 3.445, 6.906], [8.325, 4.834, 6.686], [2.793, 5.748, 7.053], [3.972, 4.904, 6.274], [1.731, 2.239, 8.976], [9.006, 8.667, 5.666], [2.924, 9.679, 13.231], [1.727, 9.688, 12.138], [6.05, 4.673, 8.914], [6.507, 0.453, 15.208], [5.438, 9.182, 6.742], [8.047, 7.608, 6.463], [8.058, 1.578, 7.109], [1.799, 2.437, 11.683], [7.539, 1.092, 16.326], [2.16, 9.079, 7.875], [0.265, 2.458, 6.915], [9.608, 6.411, 8.697], [4.755, 3.789, 8.466], [6.265, 0.998, 11.128], [4.206, 6.475, 10.909], [0.242, 9.389, 11.585], [3.973, 8.956, 6.067], [0.483, 5.28, 12.147], [6.451, 1.424, 6.986], [3.078, 3.058, 13.944], [1.825, 7.002, 10.678], [10.213, 9.863, 7.545], [9.752, 4.762, 11.184], [8.614, 4.357, 12.177], [1.187, 9.284, 5.468], [6.269, 6.105, 9.646], [3.19, 2.246, 12.492], [9.506, 5.06, 7.799], [9.352, 6.011, 10.222], [1.536, 3.222, 10.279], [5.422, 9.258, 8.385], [1.712, 4.614, 7.525], [3.032, 2.526, 6.792], [6.487, 8.022, 6.336], [5.645, 2.652, 6.274], [2.978, 6.11, 9.952], [9.346, 2.083, 6.248], [3.34, 6.514, 8.365], [2.411, 8.58, 6.339], [6.914, 4.845, 7.533], [6.511, 3.618, 10.138], [8.411, 7.38, 8.072], [0.328, 9.526, 9.977], [5.994, 9.419, 15.452], [8.776, 10.146, 13.673], [0.404, 7.352, 8.468], [8.251, 6.157, 5.749], [1.647, 2.975, 7.547], [6.047, 0.08, 6.183], [1.09, 6.778, 12.102], [5.942, 1.275, 8.519], [5.762, 6.937, 10.97], [10.173, 9.781, 5.924], [5.921, 2.604, 11.279], [8.738, 3.546, 5.765], [4.224, 8.784, 12.963], [0.667, 8.96, 8.489], [6.201, 6.543, 12.524], [10.408, 7.882, 12.098], [3.404, 0.757, 13.14], [8.02, 7.905, 17.266], [2.109, 4.512, 23.13], [9.106, 4.506, 23.136], [0.357, 0.371, 22.838], [0.362, 7.096, 24.231], [7.298, 5.758, 20.474], [5.737, 6.755, 19.532], [7.36, 5.621, 22.851], [9.677, 1.41, 16.358], [7.36, 0.372, 22.845], [5.611, 5.952, 24.662], [0.341, 3.093, 22.647], [3.858, 1.843, 24.231], [6.059, 2.074, 20.061], [2.107, 0.703, 24.648], [3.304, 0.828, 19.766], [5.606, 3.14, 24.615], [2.021, 9.747, 21.092], [2.117, 8.396, 24.594], [3.876, 8.345, 22.642], [0.353, 1.844, 24.23], [0.281, 7.823, 15.944], [3.867, 7.098, 24.23], [9.151, 4.835, 21.014], [9.113, 8.393, 24.608], [4.222, 7.273, 15.416], [2.113, 5.956, 24.654], [2.101, 3.142, 24.597], [5.612, 9.758, 23.126], [8.89, 7.448, 15.501], [9.109, 0.698, 24.656], [3.862, 0.372, 22.836], [5.617, 8.394, 24.606], [3.895, 5.683, 20.137], [7.391, 0.628, 20.58], [5.612, 4.507, 23.139], [8.331, 8.603, 13.974], [9.627, 3.673, 19.379], [2.119, 5.119, 21.078], [2.122, 4.207, 17.888], [5.604, 0.698, 24.654], [0.452, 5.214, 18.797], [2.932, 7.453, 20.251], [7.356, 1.844, 24.238], [0.977, 2.585, 16.123], [9.108, 9.757, 23.129], [6.174, 8.508, 10.871], [9.115, 5.95, 24.66], [3.866, 3.093, 22.65], [9.957, 0.182, 17.943], [3.864, 5.62, 22.846], [4.23, 2.314, 20.614], [6.867, 6.68, 15.183], [5.536, 4.707, 21.064], [5.283, 1.519, 15.276], [9.1, 3.141, 24.614], [7.354, 3.091, 22.653], [2.11, 9.762, 23.122], [9.092, 9.925, 20.937], [0.358, 5.618, 22.845], [3.841, 9.325, 20.21], [4.339, 8.966, 18.303], [8.871, 8.869, 18.831], [9.044, 1.929, 20.267], [8.845, 2.873, 17.619], [7.324, 10.11, 18.945], [5.651, 7.896, 14.053], [3.588, 3.06, 16.928], [0.356, 8.343, 22.645], [7.364, 7.098, 24.237], [2.09, 7.388, 15.317], [7.366, 8.342, 22.648], [3.454, 5.788, 18.132], [5.509, 7.468, 17.383], [3.513, 3.685, 19.473], [9.188, 3.035, 14.909], [1.944, 6.824, 13.468], [1.617, 5.275, 16.07], [0.54, 0.562, 19.985], [9.405, 5.632, 14.814], [6.598, 4.195, 16.145], [8.611, 7.229, 19.996], [5.588, 9.97, 21.048], [6.762, 10.165, 9.648], [9.774, 0.14, 14.841], [0.437, 4.14, 14.67], [2.373, 9.33, 14.715], [6.772, 2.922, 17.626], [3.222, 1.699, 15.557], [7.577, 4.497, 18.959], [7.346, 4.524, 13.985], [7.359, 0.464, 13.802], [0.891, 2.671, 18.971], [0.338, 8.648, 19.31], [0.617, 6.799, 20.532], [4.276, 2.659, 11.391]]}, "structure_after_r2SCAN": {"cell_angstrom": [10.5, 10.5, 30.0], "elements": "O O O O O O Si Si Si O O O Si O Si Si Si Si O O O O O Si O O O Si O O Si O O O Si O O O Si O O Si O O O O O Si Si O Si O O O O O Si O O Si O Si O Si Si Si O O Si O O O O Hf Hf O Hf Hf O O Hf O O O Hf O O O O O O O Hf O Hf O O O O O Hf Hf O O O Hf Hf Hf O Hf O Hf O O O Hf O Hf O O O O O Hf O O O O O Hf O O Hf O Hf O O O Hf O O Hf Hf O O Th O O O O Th O O O O Po O Po O Po Po O Th O O O Th O", "tags": "110011000000110100011000011101011011011011000001000010111000010101010111122221121222212121222121212221222112111121121212212111122212111111112212111111111111111111111111", "positions_angstrom": [[10.541, 3.698, 10.252], [2.551, 4.598, 10.14], [2.245, 6.961, 6.125], [9.739, 0.756, 5.338], [9.715, 10.458, 12.145], [6.385, 3.201, 12.726], [4.377, 3.445, 6.906], [8.325, 4.834, 6.686], [2.793, 5.748, 7.053], [3.972, 4.904, 6.274], [1.731, 2.239, 8.976], [9.006, 8.667, 5.666], [3.13, 9.785, 13.115], [1.934, 9.783, 12.002], [6.05, 4.673, 8.914], [6.696, 0.734, 15.109], [5.438, 9.182, 6.742], [8.047, 7.608, 6.463], [8.058, 1.578, 7.109], [1.891, 2.508, 11.668], [7.756, 1.378, 16.191], [2.16, 9.079, 7.875], [0.265, 2.458, 6.915], [9.608, 6.411, 8.697], [4.755, 3.789, 8.466], [6.433, 1.042, 11.105], [4.234, 6.581, 10.902], [0.409, 9.494, 11.579], [3.973, 8.956, 6.067], [0.521, 5.392, 12.128], [6.451, 1.424, 6.986], [3.266, 3.197, 13.83], [1.847, 7.052, 10.633], [10.213, 9.863, 7.545], [9.817, 4.821, 11.162], [8.695, 4.339, 12.122], [1.187, 9.284, 5.468], [6.244, 6.125, 9.6], [3.326, 2.34, 12.423], [9.506, 5.06, 7.799], [9.364, 6.074, 10.233], [1.606, 3.264, 10.261], [5.422, 9.258, 8.385], [1.712, 4.614, 7.525], [3.032, 2.526, 6.792], [6.487, 8.022, 6.336], [5.645, 2.652, 6.274], [3.018, 6.154, 9.951], [9.346, 2.083, 6.248], [3.34, 6.514, 8.365], [2.411, 8.58, 6.339], [6.914, 4.845, 7.533], [6.604, 3.635, 10.084], [8.411, 7.38, 8.072], [0.362, 9.532, 9.968], [6.258, 9.674, 15.324], [8.814, 10.28, 13.504], [0.404, 7.352, 8.468], [8.251, 6.157, 5.749], [1.647, 2.975, 7.547], [6.047, 0.08, 6.183], [1.209, 6.857, 12.105], [5.942, 1.275, 8.519], [5.806, 6.985, 10.92], [10.173, 9.781, 5.924], [6.032, 2.648, 11.263], [8.738, 3.546, 5.765], [4.465, 8.955, 12.815], [0.667, 8.96, 8.489], [6.32, 6.584, 12.435], [10.583, 8.021, 12.217], [3.546, 0.87, 13.081], [8.453, 8.215, 16.999], [2.661, 4.906, 22.893], [9.658, 4.899, 22.899], [0.909, 0.764, 22.602], [0.914, 7.489, 23.995], [7.838, 6.146, 20.262], [6.258, 7.116, 19.3], [7.912, 6.014, 22.614], [9.87, 1.549, 16.101], [7.912, 0.765, 22.608], [6.164, 6.345, 24.426], [0.894, 3.486, 22.41], [4.41, 2.236, 23.994], [6.621, 2.433, 19.88], [2.659, 1.096, 24.412], [3.829, 1.23, 19.575], [6.158, 3.534, 24.379], [2.533, 10.112, 20.851], [2.669, 8.789, 24.358], [4.428, 8.738, 22.406], [0.906, 2.237, 23.994], [0.581, 7.928, 15.755], [4.419, 7.491, 23.994], [9.671, 5.195, 20.777], [9.665, 8.786, 24.372], [4.545, 7.524, 15.244], [2.665, 6.349, 24.418], [2.653, 3.536, 24.36], [6.165, 10.151, 22.89], [9.19, 7.738, 15.218], [9.661, 1.091, 24.419], [4.414, 0.765, 22.6], [6.169, 8.787, 24.369], [4.453, 6.07, 19.957], [7.934, 0.948, 20.361], [6.164, 4.9, 22.902], [8.232, 8.752, 13.605], [10.104, 4.03, 19.14], [2.662, 5.443, 20.794], [2.596, 4.615, 17.838], [6.156, 1.091, 24.417], [0.896, 5.608, 18.604], [3.472, 7.822, 20.081], [7.908, 2.237, 24.001], [1.169, 2.482, 15.633], [9.66, 10.15, 22.892], [6.293, 8.543, 10.838], [9.667, 6.344, 24.423], [4.418, 3.486, 22.413], [10.391, 0.497, 17.71], [4.416, 6.013, 22.609], [4.782, 2.679, 20.418], [7.142, 6.945, 15.047], [6.1, 5.092, 20.844], [5.454, 1.75, 15.196], [9.652, 3.534, 24.377], [7.906, 3.484, 22.416], [2.663, 10.155, 22.886], [9.65, 10.293, 20.697], [0.911, 6.012, 22.608], [4.364, 9.7, 20.004], [4.768, 9.358, 18.104], [9.368, 9.19, 18.532], [9.565, 2.29, 20.031], [9.277, 3.132, 17.401], [7.85, 10.447, 18.718], [6.012, 8.155, 13.828], [3.716, 3.345, 16.702], [0.908, 8.736, 22.409], [7.917, 7.491, 24.001], [2.415, 7.461, 15.223], [7.918, 8.735, 22.411], [3.892, 6.22, 17.943], [5.883, 7.804, 17.134], [4.177, 4.062, 19.224], [9.368, 3.22, 14.73], [2.168, 6.823, 13.389], [1.866, 5.379, 15.942], [1.039, 0.902, 19.759], [9.588, 5.838, 14.656], [6.816, 4.479, 16.093], [9.147, 7.603, 19.765], [6.13, 10.349, 20.813], [6.79, 10.2, 9.608], [9.756, -0.043, 14.81], [0.614, 4.313, 14.54], [2.568, 9.402, 14.572], [7.221, 3.248, 17.556], [3.384, 1.891, 15.464], [8.093, 4.855, 18.74], [7.47, 4.699, 13.931], [7.52, 0.745, 13.671], [1.398, 3.059, 18.744], [0.852, 9.008, 19.018], [1.156, 7.214, 20.306], [4.383, 2.68, 11.272]]}, "run_times": ["melt and quench of 2 cells with the learned potential PET-MAD, 64 runs (168 atoms): 4,283 to 6,099 s each on 4 vCPUs (AMD EPYC).", "r²SCAN relaxation, 128 runs (168 atoms): 510 to 3,477 s each on 16 vCPUs (AMD EPYC, Intel Xeon).", "HSE06 single point, 4 runs (168 atoms): 760 to 1,526 s each on 16 vCPUs (AMD EPYC, Intel Xeon)."]}